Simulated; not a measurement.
{"formula": "TlSr2CoO5", "space_group": "Cmc2_1", "property": "Bader charges", "method": {"name": "r²SCAN+U (U = 2.3 eV on Co), with Bader's analysis of the density", "program": "our DFT code", "known_error": "In our tests on over 100 crystals, our DFT code's and VASP's mean charges of an element differed by 0.01 e in the median, and by about 0.3 e at most, in perchlorates, where our DFT code's match a calculation with all the electrons."}, "notes": ["Sites are numbered by element in the order of the structure's list, and are given only where an element's atoms differ by 0.05 e or more.", "A Bader charge is not an oxidation state: in a salt it's usually smaller, and in an alloy it also counts how the atoms share the space.", "Our own script averages the atoms' charges, and gives any maximum of the density on a bond between two like atoms of a non-metal or metalloid to those atoms.", "The values leave out spin–orbit coupling.", "The remaining notes are on the crystal's structure and ground state.", "In our tests on oxides, the gap in r²SCAN with a U missed measured ones by 0.5 eV on average, and was about as often too wide as too narrow.", "r²SCAN+U can choose the wrong magnetic order, or give one to a crystal that really has none."], "values": {"mean_charges_e": {"Tl": 1.47, "Sr": 1.6, "Co": 1.59, "O": -1.25}, "charges_of_unlike_sites_e": {"O1": -1.22, "O2": -1.26, "O3": -1.22, "O4": -1.33, "O5": -1.24}, "mean_basin_volumes_Å3": {"Tl": 15.9, "Sr": 15.9, "Co": 9.0, "O": 13.9}}, "structure": {"cell": {"a": 3.436, "b": 13.966, "c": 10.529}, "sites": [["Tl", "4a", 0, 0.2086, 0], ["Sr", "4a", 0, 0.1044, 0.3373], ["Sr", "4a", 0, 0.1441, 0.7064], ["Co", "4a", 0, 0.4754, 0.5748], ["O", "4a", 0, 0.0405, -0.006], ["O", "4a", 0, 0.2828, 0.3556], ["O", "4a", 0, 0.3285, 0.6369], ["O", "4a", 0, 0.3719, 0.02], ["O", "4a", 0, 0.49, 0.2372]], "relaxed_in": "r²SCAN+U (U = 2.3 eV on Co)", "starting_structure": "a calculated one from the Alexandria database"}, "ground_state": {"method": "r²SCAN+U", "program": "our DFT code", "energy_above_hull_meV_per_atom": 37, "magnetic_order": "antiferromagnetic"}, "run_times": {"this_property": ["Our DFT code, r²SCAN+U single point with Bader charges (36 atoms, 90 k-points, spin-polarised): 2.2 min on 16 vCPUs (Intel Xeon)."]}}